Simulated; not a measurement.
{"formula": "Cs3HfF7", "space_group": "Cm", "property": "effective masses", "method": {"name": "r²SCAN without spin–orbit coupling or phonons, as the bare bands' conductivity masses, averaged over each edge's carriers at 300 K", "program": "The DFT code and BoltzTraP2 26.3.1", "known_error": "We have no test on bands as narrow as its holes', whose masses depend strongly on the functional, and whose real carriers often hop as small polarons, while in our tests the electrons' masses of 12 semiconductors were 8% off HSE06's."}, "notes": ["A carrier's mass is the harmonic mean over directions.", "The distance to the next band is the least at one k-point, among the states within 0.1 eV of the edge.", "A density-of-states mass gives the effective density of states at 300 K, and can lie under the conductivity mass where a band isn't parabolic.", "Values are capped at 50 mₑ. A heavier mass is only rough, and the interpolation's noise can make it far too light.", "Coordinates of k are in the reciprocal axes of the conventional cell.", "The remaining notes are on the crystal's structure and ground state.", "The gap of a halide in r²SCAN is typically 25 to 35% too narrow, by our tests."], "caution": "The crystal's structure or ground state is in some doubt; see the notes after the results.", "structure": {"cell": {"a": 9.888, "b": 9.956, "c": 6.761, "beta": 135.44}, "sites": [["Cs", "2a", 0, 0, 0], ["Cs", "4b", -0.0336, 0.2508, 0.4469], ["Hf", "2a", 0.4817, 0, -0.0485], ["F", "2a", 0.3143, 0, 0.0242], ["F", "2a", 0.6436, 0, -0.1317], ["F", "2a", 0.7495, 0, 0.3717], ["F", "4b", 0.0429, 0.3015, 0.0852], ["F", "4b", 0.288, 0.1207, 0.599]], "relaxed_in": "r²SCAN", "starting_structure": "a calculated one from the Alexandria database"}, "values": {"electron_mass_mₑ": 0.51, "electron_masses_by_direction_mₑ": {"at 6° from the normal to the ab plane": 0.45, "along b": 0.54, "at 6° from a": 0.57}, "electron_density_of_states_mass_mₑ": 0.51, "effective_density_of_conduction_states_at_300_K_per_cm3": 9.1e+18, "conduction_bottom_at": "Γ", "distance_to_the_next_conduction_band_eV": 1.01, "hole_mass_mₑ": "over 50", "hole_masses_by_direction_mₑ": {"at 7° from the normal to the ab plane": "over 50", "at 7° from a": "over 50", "along b": "over 50"}, "hole_density_of_states_mass_mₑ": 24, "effective_density_of_valence_states_at_300_K_per_cm3": 3e+21, "valence_top_at": "zone-boundary point k = (0, 0, 0.5)", "distance_to_the_next_valence_band_eV": 0.45}, "ground_state": {"method": "r²SCAN", "program": "dft", "energy_above_hull_meV_per_atom": 4, "magnetic_order": "none"}, "notes_on_the_results": {"notes": ["Holes, whose edge lies at the zone-boundary point k = (0, 0, 0.5): 63 mₑ at 7° from the normal to the ab plane, 110 at 7° from a and 180 along b, with a harmonic mean of 98. Their density-of-states mass, with all bands and valleys, is 24.5 mₑ. At the edge's own wavevector, the next band lies 0.53 eV lower. Among the states within 0.1 eV of the edge, that vertical distance falls to about 0.45 eV.", "The remaining notes are on the crystal's structure and ground state.", "The crystal's relaxation moved far from the starting structure."]}, "run_times": {"this_property": ["r²SCAN single point with band energies, 2 runs (11 atoms, 48 k-points): 32 s (bands at 68 k-points) and 33 s (bands at 40 k-points) on 4 vCPUs (Intel Xeon).", "r²SCAN single point with band energies, 4 runs (11 atoms, 48 k-points): from 15 s (bands at 151 k-points) to 23 s (bands at 320 k-points) on 16 vCPUs (Intel Xeon), summing to 77 s.", "BoltzTraP2, band interpolation and Boltzmann transport (11 atoms, 3 bands, 315 irreducible k-points): 12 s on 4 vCPUs (AMD EPYC).", "Together these used 26 vCPU-minutes."]}}